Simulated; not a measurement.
{"formula": "Ba2SiSe4", "space_group": "P2_1/m", "property": "band gap under pressure", "method": {"name": "r²SCAN+rVV10, from cells of slightly less and more volume with the shape and atoms relaxed, at 0 K", "program": "dft", "known_error": "In our tests of r²SCAN on nine mostly stiff crystals without moments, the gap's dE/d ln V was on average 1.0 eV from the measured one and its dE/dP 7 meV per GPa, though a soft crystal's error per GPa can be many times that."}, "notes": ["The remaining notes are on the crystal's structure and ground state.", "The gap in r²SCAN+rVV10 is typically 20 to 30% too narrow, by our tests."], "caution": "Some of these results are doubtful; see the notes after them.", "structure": {"cell": {"a": 6.876, "b": 7.034, "c": 9.194, "beta": 109.22}, "sites": [["Ba", "2e", 0.2087, 0.25, 0.0415], ["Ba", "2e", 0.2951, 0.25, 0.5808], ["Si", "2e", 0.8004, 0.25, 0.2146], ["Se", "2e", 0.589, 0.25, 0.3596], ["Se", "2e", 0.6444, 0.25, 0.9534], ["Se", "4f", 0.011, 0.5051, 0.2768]], "relaxed_in": "r²SCAN+rVV10", "starting_structure": "a calculated one from the Materials Project"}, "values": {"gap_slope_with_pressure_meV_per_GPa": -25.2, "gap_slope_with_log_volume_eV": 0.78, "least_direct_gap_slope_with_log_volume_eV": 0.78, "hydrostatic_bulk_modulus_GPa": 31.0}, "ground_state": {"method": "r²SCAN+rVV10", "program": "dft", "energy_above_hull_meV_per_atom": 0, "band_gap_eV": 2.77, "magnetic_order": "none"}, "notes_on_the_results": {"notes": ["With 2% less and more volume (steps of 0.02 in ln V), and the shape and atoms relaxed, the pressure changes by +0.65 and −0.59 GPa, which is a bulk modulus of 31.0 GPa. Each 1% of volume changes a by 0.48%, b by 0.31% and c by 0.14%, and the angles too.", "The r²SCAN+rVV10 gap changes by −17 meV when squeezed and by +15 meV when stretched, so dE/d ln V is 0.78 eV and dE/dP is −25.2 meV per GPa.", "The gap stays direct, so the least direct gap has nearly the same slope.", "A slope of under 1 eV in the volume is within the method's error, so even its sign is unsure.", "The remaining notes are on the crystal's structure and ground state.", "Learned potentials relaxed some other structures of this formula and put them higher, and DFT didn't calculate them, so one may still be lower."]}, "run_times": {"this_property": ["r²SCAN+rVV10 relaxation in a fixed cell, 7 runs (14 atoms, 96 k-points): from 37 s (2 steps) to 2.5 min (6 steps) on 16 vCPUs (AMD EPYC), summing to 9.2 min.", "r²SCAN+rVV10 single point with band energies, 3 runs (14 atoms, 24 k-points): from 8 s (bands at 38 k-points) to 28 s (bands at 56 k-points) on 16 vCPUs (AMD EPYC), summing to 48 s.", "Together these used 2.7 vCPU-hours."]}}